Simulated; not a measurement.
{"property": "formation energy and charge levels of a defect in a 2D semiconductor or insulator", "host": "monolayer WS₂ (2H) under 4% biaxial tension", "formula": "WS2", "defect": "an adatom of Hf", "symbol": "Hf_ad", "series": ["Adatoms on monolayer WS₂ under 4% biaxial tension, with what is put in changing", "Hf_ad in monolayer WS₂, with the biaxial strain changing"], "method": "Plane-wave PAW DFT in our DFT code, on a free-standing monolayer that repeats only in its plane, with no symmetry and no vibrations. r²SCAN+rVV10 made 109 rough relaxations in a cell of 48 sites at one k-point, from different sites, remade bonds, random moves and net spins, and from the lowest neutral shapes among 120 relaxations in a learned potential. The search had no starts from the learned potential PET-MAD. In 3,051 other cases its starts gave a neutral form over 0.1 eV (4% of a typical gap) below the other first starts' in 1.0%, and such a form of another defect in 2.4%. That test covered only neutral states. r²SCAN+rVV10 relaxed the lowest few at each charge in the main cell of 108 sites at Γ, and HSE06, which has no dispersion here, relaxed the lowest few of those, and each charge's shape at the next. r²SCAN+rVV10 also tried HSE06's lowest. rev-vdW-DF2 relaxed only r²SCAN+rVV10's lowest, or failing that HSE06's. Each of these three functionals has its own lattice, which is strained and held. Forces were brought under 0.025 eV/Å. The charges from −2 to +2 were tried. The screened hybrid is a single point on HSE06's structure. It is r²SCAN with a share of exact exchange that follows the sheet's calculated screening, from 6% at short range to 100% at long range. Spin–orbit coupling is only in the values that name it, which are single points with any moment along the normal. Each listed charge's lowest state in the main cell was tested by our DFT code's search for lower electronic states. A charged cell is corrected to a lone defect by our own form of the dielectric-slab correction (after Komsa and others, Phys. Rev. X 4, 031044), with r²SCAN+rVV10's static polarisabilities and the far atoms' potentials.", "lab_check_and_known_error": "This kind missed its lab check for levels, sites and ionisation energies, and passed it for the type of doping. The levels were measured by tunnelling in Mo and W dichalcogenides on substrates, while these sheets are free, and are themselves uncertain by 0.1 to 0.35 eV. With spin–orbit shifts added, HSE06's one-electron levels missed 21 measured depths by 0.30 eV on average (14% of the gap, against a mark of 10%), mostly by being shallower, and ordered 87% of clearly different pairs rightly. Its charge transition levels missed 12 by 0.29 eV (15%), the screened hybrid's by 0.27 (14%), and both ordered only 55% rightly. HSE06 had the measured type of doping in 24 of 26 cases, and the site, shape or spin in 10 of 14, some of them measured on thicker crystals, and two hosts' ionisation energies missed by 3% on average. Before doubtful measurements were set aside those were 25 of 29, 10 of 15 and, for three hosts, 6%. No formation energy was checked against a measurement. In r²SCAN+rVV10, and mostly in Mo and W dichalcogenides, a cell about twice as large moved formation energies and levels by 0.02 eV on average (under 1% of the mean energy or gap), though a shallow carrier's can move by 0.2. In that functional VASP repeated 49 formation energies to 0.02 eV on average (0.7% of their mean size), and 99 levels to under 0.01 eV (0.3% of the gap). In 59 cases from across this kind, a search with three times the starts found an HSE06 state that was over 0.1 eV lower (4% of a typical gap) at 10 of 195 charges, by up to 0.85 eV, though at none in a Mo or W dichalcogenide.", "definitions": "A defect counts as named while its guests stay near their sites and no other atom leaves its own by most of a bond. Other defects of the same atoms, such as swaps, weren't searched in full. Charge transition levels are thermodynamic, between the lowest shapes and spins found at each charge, and include the weakly screened energy of charging a sheet in vacuum. Of the band gaps, only the screened hybrid's and G₀W₀'s have that energy too, so a level just beyond another method's edge (a negative depth) can be inside a free sheet's gap. The screened hybrid's depths can be a few tenths of an eV too large, as its gap is mostly wider than G₀W₀'s and lacks spin–orbit coupling. A substrate or a dielectric would narrow the gap, and make donors and acceptors shallower. A carrier spreads over the cell if its mean weight on the outer half of the atoms is over 60% of that on all. A charge that is only such a carrier isn't counted, and a method that doesn't hold a charge has no value for its levels. A defect that is positive at mid-gap acts as a donor, and one that is negative as an acceptor, while a neutral one may still be a deep trap. There two charges are given where a level lies within 0.1 eV, and a neutral defect's spread carrier counts as given up. The screening length is 2π times the in-plane polarisability. One-electron levels are Kohn–Sham eigenvalues above that method's valence band, aligned by the far atoms with no charge correction. They're among the ten bands on either side of the last filled one, less those that spread over the cell. Without spin or spin–orbit coupling each holds two electrons. HSE06's solid reservoirs have r²SCAN+rVV10's cells, which are scaled to its own minimum unless they hold layers, chains or molecules. In a limit that is rich in one of the host's elements, the monolayer sets the other's, and no further compound is considered. A method in which the monolayer is unstable against its elements has no such limits. Heights count from the bent sheet, and nearest atoms are in Å from the defect's middle, with z along the normal. Moments are Hirshfeld's. A small v is a vacancy.", "notes": ["At the charge +2, HSE06 didn't hold a further hole at the defect.", "At the charge -1, r²SCAN+rVV10 didn't hold a further electron at the defect.", "In r²SCAN+rVV10 the level to the charge -2 lies well inside the conduction band, and isn't listed.", "In the screened hybrid the charge +1 is stable over less than 0.15 eV, which is within the method's error."], "host_values": {"lattice_constants_Å": {"HSE06": [3.285], "r²SCAN+rVV10": [3.297], "rev-vdW-DF2": [3.3]}, "bonds_in_HSE06_Å": {"W–S": [2.43]}, "band_gap_eV": {"HSE06": 1.38, "screened hybrid": 1.91, "r²SCAN+rVV10": 1.02, "rev-vdW-DF2": 1.01, "r²SCAN+rVV10 with spin–orbit coupling": 0.99}, "valence_band_from_the_vacuum_eV": {"HSE06": -5.89, "screened hybrid": -6.17, "r²SCAN+rVV10": -5.69, "rev-vdW-DF2": -5.74, "r²SCAN+rVV10 with spin–orbit coupling": -5.67}, "static_screening_length_in_r²SCAN+rVV10_Å": 41.2, "formation_energy_eV_per_formula_unit": {"HSE06": -2.58, "r²SCAN+rVV10": -2.39, "rev-vdW-DF2": -2.34}}, "formation_energy_when_neutral_eV": {"caution": "Some of these results are doubtful; see the notes after them.", "from hcp Hf": {"HSE06": 2.25, "r²SCAN+rVV10": 2.27, "rev-vdW-DF2": 2.23}, "notes_on_the_results": {"caution": ["In HSE06 the neutral adatom has moved one of the sheet's atoms 1.8 Å off its site, so this isn't a plain adatom's value."]}}, "energy_released_as_the_free_neutral_atom_joins_the_sheet_eV": {"HSE06": 3.86, "r²SCAN+rVV10": 4.42, "rev-vdW-DF2": 4.25}, "charge_with_the_Fermi_level_at_mid_gap": {"HSE06": "0", "screened hybrid": "0", "r²SCAN+rVV10": "0", "rev-vdW-DF2": "0"}, "charges_stable_within_the_gap": {"HSE06": [0], "screened hybrid": [1, 0]}, "charge_transition_levels": [{"transition": "(+1/0)", "caution": "Some of these results are doubtful; see the notes after them.", "from_the_vacuum_eV": {"HSE06": -6.14, "screened hybrid": -6.13, "r²SCAN+rVV10": -6.12, "r²SCAN+rVV10 with spin–orbit coupling": -6.09}, "above_the_valence_band_eV": {"HSE06": -0.26, "screened hybrid": 0.04, "r²SCAN+rVV10": -0.43, "r²SCAN+rVV10 with spin–orbit coupling": -0.42}, "below_the_conduction_band_eV": {"HSE06": 1.63, "screened hybrid": 1.87, "r²SCAN+rVV10": 1.44, "r²SCAN+rVV10 with spin–orbit coupling": 1.4}, "notes_on_the_results": {"caution": ["In HSE06 the neutral adatom has moved one of the sheet's atoms 1.8 Å off its site, so this isn't a plain adatom's value."]}}], "agreement_of_the_methods": "HSE06, r²SCAN+rVV10 and rev-vdW-DF2 agree on the sign of the formation energy from the elements, and span 0.04 eV, or 2% of the largest. HSE06, screened hybrid, r²SCAN+rVV10 and rev-vdW-DF2 agree on its charge at mid-gap. From the vacuum, the 3 functionals' (+1/0) levels span 0.02 eV, or 1% of HSE06's gap.", "states": [{"charge": 1, "method": "HSE06", "net_spin_μB": 1, "structure": "One S lies 1.35 Å outwards and 1.08 Å sideways from a site of S, with 1 Hf at 2.25 Å and 1 W at 2.77 Å. From it, that site's other neighbours are 2 W at 3.97 and 3.99 Å. One Hf lies 0.69 Å outwards and 1.06 Å sideways from a site of S, with 3 S at 2.25 and 2.58 (×2) Å and 4 W at 2.81, 2.83 and 3.55 (×2) Å.", "largest_moments_μB": ["W 0.32", "W 0.28", "Hf 0.26"], "Bader_charges_e": ["S -0.87", "Hf +1.72"], "one_electron_levels_in_the_gap_eV": {"HSE06": ["0.45: down, empty, 53% on W, 24% on S, 23% on Hf"], "r²SCAN+rVV10 with spin–orbit coupling": ["0.05: empty"]}, "charge_correction_eV": 0.81, "nearest_atoms": ["S -0.01 -1.07 2.94", "Hf 0.01 1.07 2.26", "W 0.00 -1.88 0.29", "W -1.67 1.00 -0.01", "W 1.66 1.01 -0.02", "S 1.67 2.91 1.56", "S -1.66 2.90 1.56", "S 0.00 -0.06 -1.36", "S -1.75 -2.95 1.60", "S 1.74 -2.94 1.61", "S 3.28 0.03 1.54", "S -3.29 0.02 1.54", "W 0.00 3.83 0.01"]}, {"charge": 0, "method": "HSE06", "net_spin_μB": 0, "structure": "One S lies 1.38 Å outwards and 1.14 Å sideways from a site of S, with 1 Hf at 2.26 Å and 1 W at 2.76 Å. From it, that site's other neighbours are 2 W at 4.08 Å. One Hf lies 0.56 Å outwards and 0.95 Å sideways from a site of S, with 3 S at 2.26 and 2.61 (×2) Å and 4 W at 2.76 (×2), 3.35 and 3.57 Å.", "Bader_charges_e": ["S -0.90", "Hf +1.68"], "one_electron_levels_in_the_gap_eV": {"HSE06": [], "r²SCAN+rVV10 with spin–orbit coupling": []}, "nearest_atoms": ["S 0.00 -1.08 2.97", "Hf 0.00 1.01 2.12", "W 0.00 -1.81 0.32", "W 1.72 1.07 -0.04", "W -1.72 1.07 -0.04", "S -1.66 2.95 1.55", "S 1.66 2.95 1.55", "S 0.00 0.00 -1.34", "S 1.76 -2.87 1.61", "S -1.76 -2.88 1.61", "S 3.30 0.08 1.53", "S -3.30 0.08 1.53", "W 0.00 3.89 0.00"]}], "lowest_neutral_shapes_of_the_search": [{"method": "r²SCAN+rVV10, roughly, in the small cell", "above_the_lowest_eV": 0.0, "net_spin_μB": 0, "structure": "One S lies 1.41 Å outwards and 1.12 Å sideways from a site of S, with 1 Hf at 2.26 Å and 1 W at 2.80 Å. From it, that site's other neighbours are 2 W at 4.09 Å. One Hf lies 0.55 Å outwards and 0.96 Å sideways from a site of S, with 3 S at 2.26 and 2.60 (×2) Å and 4 W at 2.76 (×2), 3.36 and 3.57 Å."}, {"method": "r²SCAN+rVV10, roughly, in the small cell", "above_the_lowest_eV": 1.38, "net_spin_μB": 2, "structure": "One Hf lies 0.92 Å beyond the sheet's outer plane of atoms, in a hollow, with 3 S at 2.32 and 2.45 (×2) Å and 3 W at 2.64, 3.85 and 3.88 Å. Of the host's atoms, these have drawn apart: S–W from 2.44 to 3.64 Å."}, {"method": "r²SCAN+rVV10, roughly, in the small cell", "above_the_lowest_eV": 1.87, "net_spin_μB": 4, "structure": "One Hf lies 1.63 Å beyond the sheet's outer plane of atoms, in line with a site of W along the normal, with 3 S at 2.53 Å and 1 W at 3.16 Å."}, {"method": "r²SCAN+rVV10, roughly, in the small cell", "above_the_lowest_eV": 1.98, "net_spin_μB": 4, "structure": "One Hf lies 1.22 Å beyond the sheet's outer plane of atoms, in a hollow, with 3 S at 2.37 Å and 3 W at 3.32 Å."}], "run_times": ["r²SCAN+rVV10 single point in our DFT code (48 atoms): 14 s on 4 vCPUs (AMD EPYC).", "r²SCAN+rVV10 rough relaxations of the search, up to eight in turn, in our DFT code, 18 runs (49 atoms): 104 to 5,408 s each on 4 vCPUs (AMD EPYC 9755).", "relaxations with a learned potential, and not DFT (49 atoms): 11 s on one shared H100.", "r²SCAN+rVV10 single point in our DFT code, 4 runs (108 to 109 atoms): 31 to 118 s each on 16 vCPUs (AMD EPYC, AMD EPYC 9755, Intel Xeon).", "r²SCAN+rVV10 relaxation in our DFT code, 9 runs (109 atoms): 91 to 346 s each on 16 vCPUs (AMD EPYC 9755, Intel Xeon 6975P-C).", "HSE06 single point in our DFT code (108 atoms): 100 s on 16 vCPUs (AMD EPYC).", "HSE06 relaxation in our DFT code, 5 runs (109 atoms): 15 to 18 s each on one H100.", "HSE06 search for a lower electronic state in our DFT code, 2 runs (109 atoms): 37 to 51 s each on one H100.", "r²SCAN+rVV10 search for a lower electronic state in our DFT code, 2 runs (109 atoms): 495 to 550 s each on 16 vCPUs (AMD EPYC 9755).", "screened hybrid single point in our DFT code (108 atoms): 735 s on 16 vCPUs (AMD EPYC).", "screened hybrid single point with a search for a lower electronic state in our DFT code, 2 runs (109 atoms): 34 to 101 s each on one H100.", "rev-vdW-DF2 single point in our DFT code (108 atoms): 43 s on 16 vCPUs (Intel Xeon).", "rev-vdW-DF2 relaxation with a search for a lower electronic state in our DFT code, 2 runs (109 atoms): 103 to 380 s each on 16 vCPUs (AMD EPYC 9755).", "r²SCAN+rVV10 spin–orbit single point in our DFT code (108 atoms): 14 s on one H100.", "r²SCAN+rVV10 spin–orbit single point with a search for a lower electronic state in our DFT code, 2 runs (109 atoms): 18 to 39 s each on one H100."]}